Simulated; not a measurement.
{"formula": "In2VBr6", "space_group": "R3", "property": "magnetic ground state among collinear orders", "method": {"name": "r²SCAN+U+rVV10 (U = 1 eV on V)", "program": "dft", "known_error": "On oxides and halides with a U in our tests, it told rightly whether a magnet has a net moment or is an antiferromagnet in 158 of 184, missed measured ordered moments by 0.3 μB on average, and gave an order to 10 of 11 that really have none. Its competing phases and elements may have used any of our builds. Put on one zero, their energies agreed within 0.13 meV per atom in nine of ten, but about one magnetic run in fifty ended in another state."}, "notes": ["The moments are spins alone, and a site's is that within a sphere whose radius is about 0.4 of its atom's shortest bond.", "In our tests on five chlorides and bromides, the gap in r²SCAN with a U was up to 1.5 eV too narrow.", "The nearest spins form triangles, whose three spins can't all be opposed. So a non-collinear order, which this search leaves out, may be lower."], "caution": "Some of these results are doubtful; see the notes after them.", "structure": {"cell": {"a": 6.697, "c": 23.598}, "sites": [["In", "3a", 0, 0, 0], ["In", "3a", 0, 0, 0.1682], ["V", "3a", 0, 0, 0.3345], ["Br", "9b", 0.0117, 0.3389, 0.9364], ["Br", "9b", 0.0131, 0.6744, 0.0648]], "relaxed_in": "r²SCAN+U+rVV10 (U = 1 eV on V)", "starting_structure": "a calculated one from the Alexandria database"}, "values": {"magnetic_order": "antiferromagnetic", "kind_of_order_is_decided_in_this_method": true, "net_moment_μB_per_formula_unit": 0.0, "site_moments_μB": {"V": [2.56, -2.56]}, "list_of_orders": [{"order": "the ground state's order (spins opposed in 2/3 of the V–V pairs at 6.70 Å and 1/3 at 8.76 Å)", "energy_meV_per_magnetic_atom": -4.2}, {"order": "spins opposed in 2/3 of the V–V pairs at 6.70 Å and 2/3 at 8.76 Å", "energy_meV_per_magnetic_atom": -4.2}, {"order": "spins opposed in none of the V–V pairs at 6.70 Å and all at 8.76 Å", "energy_meV_per_magnetic_atom": 0.0}, {"order": "parallel spins", "energy_meV_per_magnetic_atom": 0}]}, "ground_state": {"method": "r²SCAN+U+rVV10", "program": "dft", "energy_above_hull_meV_per_atom": 50}, "notes_on_the_results": {"notes": ["By their coarse meshes of k-points, the list's energies can be several meV off.", "Spins are opposed in 2/3 of the V–V pairs at 6.70 Å and in 1/3 at 8.76 Å. The spins form alternating (101) layers, 5.6 Å apart. With its spins parallel, the net moment is 3.00 μB per formula unit, which counts the spin outside the spheres too.", "This is the lowest state found from five collinear starts. The list's distances and energies, per V, are from rougher runs with fewer k-points, on the structure relaxed from parallel spins. With the full k-points, and relaxed only where that promised a gain, this state lies 4.2 meV per V below parallel spins. Relaxing this order promised next to no gain, so its structure is the one to which the parallel start relaxed. The list leaves out the state without moments, which lies at +2908."]}}